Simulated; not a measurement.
{"formula": "Zr3TaSi2", "space_group": "Fmm2", "property": "plasma frequency and Fermi velocity", "method": {"name": "r²SCAN", "program": "The DFT code and BoltzTraP2 26.3.1", "known_error": "In our tests on 28 metals, its plasma frequencies missed the measured ones by 13% in the median and were mostly too high, most of all in the magnets Fe and FeSn, at 1.7 and 2.6 times the measured."}, "notes": ["BoltzTraP2 interpolated the bands from 828 irreducible k-points. The sums over the Fermi surface are at 300 K, without spin–orbit coupling. The plasma frequency is Drude's, unscreened. All electrons are taken to have one mean free path λ, which isn't calculated. Correlations that make electrons heavier are left out."], "structure": {"cell": {"a": 5.24, "b": 9.051, "c": 9.288}, "sites": [["Zr", "4a", 0, 0, 0], ["Zr", "8c", 0, 0.1582, 0.3432], ["Ta", "4a", 0, 0, 0.6843], ["Si", "8b", 0.25, 0.25, 0.0957]], "relaxed_in": "r²SCAN", "starting_structure": "a calculated one from the Open Quantum Materials Database"}, "values": {"plasma_frequency_eV": 3.09, "rms_fermi_velocity_1e5_m_per_s": 3.92, "resistivity_times_mean_free_path_1e-16_ohm_m2": 22.6, "lowest_plasma_frequency_eV": 1.91, "highest_plasma_frequency_eV": 4.53, "resistivity_times_mean_free_path_along_best_axis_1e-16_ohm_m2": 11.9, "resistivity_times_mean_free_path_along_worst_axis_1e-16_ohm_m2": 45.1}, "ground_state": {"method": "r²SCAN", "program": "dft", "energy_above_hull_meV_per_atom": 44, "magnetic_order": "none"}, "notes_on_the_results": {"notes": ["The plasma frequency is 4.53 eV along a, 2.10 along c and 1.91 along b, with a root mean square of 3.09. On their own k-mesh, these sums have 0.44 states per eV and atom at the Fermi level.", "The resistivity times λ is 11.9 × 10⁻¹⁶ Ω m² along a, 38.0 along c and 45.1 along b, with a harmonic mean of 22.6."]}, "run_times": {"this_property": ["r²SCAN single point with band energies (6 atoms, 432 k-points, bands at 125 k-points): 21 s on 4 vCPUs (AMD EPYC).", "r²SCAN single point with band energies, 4 runs (6 atoms, 432 k-points): from 10 s (bands at 313 k-points) to 14 s (bands at 828 k-points) on 16 vCPUs (AMD EPYC), summing to 45 s.", "BoltzTraP2, band interpolation and Boltzmann transport, 3 runs (6 atoms, 5 bands): from 4 s (125 irreducible k-points) to 6 s (828 irreducible k-points) on 4 vCPUs (Intel Xeon), summing to 15 s.", "Together these used 14 vCPU-minutes."]}}